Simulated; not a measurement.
{"formula": "Fe2SeS3", "space_group": "Pm", "property": "large polarons", "method": {"name": "r²SCAN, by Fröhlich's model and Feynman's solution of it, from the band masses, the Born charges and the vibrations at Γ", "program": "dft", "known_error": "In our tests on six simple semiconductors and halides, the electrons' coupling lay within 20% of the value that follows from measurements in five (listed by Devreese, arXiv:cond-mat/0004497) and was half of it in CuCl (whose measured phonon we took from memory), and holes, edges of d or f bands and compounds of Pb, Bi or Po weren't tested."}, "notes": ["Spin–orbit coupling is left out. Where an edge is made of the levels of Se, other than s levels, it can change that carrier's mass severalfold, and the other values change with the mass.", "Masses are in electron masses, at the polar phonons' energy from each band edge, and α is the Fröhlich coupling. The model leaves out short-range forces, which can trap a carrier whatever its α.", "Here k is in the reciprocal vectors of the cell that is given."], "caution": "Some of these results are doubtful; see the notes after them.", "structure": {"cell": {"a": 4.528, "b": 3.431, "c": 5.496, "beta": 90.92}, "sites": [["Fe", "1a", 0, 0, 0], ["Fe", "1b", 0.4854, 0.5, 0.5123], ["Se", "1a", 0.7895, 0, 0.382], ["S", "1a", 0.2037, 0, 0.6358], ["S", "1b", 0.2919, 0.5, 0.1292], ["S", "1b", 0.7, 0.5, 0.8816]], "relaxed_in": "r²SCAN", "starting_structure": "a calculated one from the Open Quantum Materials Database"}, "values": {"electron_frohlich_coupling": 0.3, "electron_polaron_binding_meV": 15, "electron_polaron_mass_m_e": 2.0, "hole_frohlich_coupling": 0.196, "hole_polaron_binding_meV": 9.5, "hole_polaron_mass_m_e": 0.86, "mean_longitudinal_polar_phonon_meV": 48}, "ground_state": {"method": "r²SCAN", "program": "dft", "energy_above_hull_meV_per_atom": 31, "magnetic_order": "none"}, "notes_on_the_results": {"notes": ["ε∞ is 16.25 and ε₀ is 20.3, and 1/ε∞ − 1/ε₀, as a mean over directions, is 0.0122. The longitudinal polar modes that screen most lie between 36 and 55 meV.", "Electrons, at the zone-boundary point k = (0, 0.5, 0.5): the conductivity mass is 1.9, and α uses ⟨√m⟩² = 2.2. Summed over the polar modes, α is 0.30, and with a mean phonon of 48 meV the length √(ħ/2mω) is 6.0 Å. The polaron is bound by 14.6 meV, and its mass is 2.0. With the band's anisotropy, the coupling is taken to add to the polaron's mass as α = 0.37 would in a round band. By direction and band, the masses run from about 0.95 to 4.8 or more, so one mass stands for them only roughly. Another valley at the zone-boundary point k = (0, 0, 0.5), 0.06 eV further from the gap, is left out.", "Holes, at a point near k = (0.39, 0, −0.06): the conductivity mass is 0.83, and α uses ⟨√m⟩² = 0.91. Summed over the polar modes, α is 0.20, and with a mean phonon of 48 meV the length √(ħ/2mω) is 9.3 Å. The polaron is bound by 9.5 meV, and its mass is 0.86. With the band's anisotropy, the coupling is taken to add to the polaron's mass as α = 0.22 would in a round band. By direction and band, the masses run from about 0.45 to 1.5 or more, so one mass stands for them only roughly.", "With so narrow a calculated gap, ε∞ and a light band's mass can be far off, and the polarons' values with them.", "The remaining notes are on the crystal's structure and ground state.", "At its size, the gap in r²SCAN is typically 20 to 40% too narrow, by our tests, and can be under half the real one."]}, "run_times": {"this_property": ["r²SCAN DFPT Γ-point phonons, permittivity and Born charges with their ground state (6 atoms, 240 k-points, further k-points of its own for the field's response): 73 s on 16 vCPUs (Intel Xeon).", "r²SCAN single point with band energies, 7 runs (6 atoms, 100 k-points): from 5 s (bands at 1 k-point) to 11 s (bands at 197 k-points) on 4 vCPUs (Intel Xeon), summing to 51 s.", "Together these used 23 vCPU-minutes."]}}